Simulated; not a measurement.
{"formula": "ErRh2Si2", "space_group": "I4/mmm", "property": "plasma frequency and Fermi velocity", "method": {"name": "r²SCAN", "program": "Our DFT code and BoltzTraP2 26.3.1", "known_error": "In our tests on 28 metals, its plasma frequencies missed the measured ones by 13% in the median and were mostly too high, most of all in the magnets Fe and FeSn, at 1.7 and 2.6 times the measured."}, "notes": ["BoltzTraP2 interpolated the bands from 264 irreducible k-points. The sums over the Fermi surface are at 300 K, without spin–orbit coupling. The plasma frequency is Drude's, unscreened. All electrons are taken to have one mean free path λ, which isn't calculated. Correlations that make electrons heavier are left out.", "The remaining notes are on the crystal's structure and ground state.", "Er is calculated as trivalent, with its 4f electrons held in the core, so their moment and levels are left out. Its PAW file is pslibrary's, regenerated with an added f projector that was set by agreement with VASP."], "values": {"plasma_frequency_eV": 4.42, "rms_fermi_velocity_1e5_m_per_s": 5.33, "resistivity_times_mean_free_path_1e-16_ohm_m2": 15.2, "lowest_plasma_frequency_eV": 3.84, "highest_plasma_frequency_eV": 5.39, "resistivity_times_mean_free_path_along_best_axis_1e-16_ohm_m2": 10.8, "resistivity_times_mean_free_path_along_worst_axis_1e-16_ohm_m2": 19.0}, "structure": {"cell": {"a": 4.022, "c": 9.894}, "sites": [["Er", "2a", 0, 0, 0], ["Rh", "4d", 0, 0.5, 0.25], ["Si", "4e", 0, 0, 0.3785]], "relaxed_in": "r²SCAN", "starting_structure": "a calculated one from the Materials Project"}, "ground_state": {"method": "r²SCAN", "program": "our DFT code", "energy_above_hull_meV_per_atom": 0, "magnetic_order_without_4f_moments": "none"}, "repeats": [{"of": "a sum over the Fermi surface", "report": ["Fermi surface at 300 K, on the structure that our DFT code relaxed, by BoltzTraP2 on VASP's bands in r²SCAN without spin–orbit coupling.", "The plasma frequency is 3.84 eV in the ab plane and 5.38 along c, with a root mean square of 4.41. The root-mean-square velocity is 5.33 × 10⁵ m/s.", "With one mean free path for all electrons, the resistivity times that path is 19.0 × 10⁻¹⁶ Ω m² in the ab plane and 10.8 along c, with a harmonic mean of 15.2.", "Each run chooses its own uniform k-mesh, which here has 3,087 points, so part of any difference from another run may be the mesh's.", "The f projector that our DFT code uses for Er was set by agreement with VASP, so the two codes aren't wholly independent here."], "run_times": {"this_calculation": ["BoltzTraP2, band interpolation and Boltzmann transport, 2 runs (5 atoms, 3 bands): 6 s (89 irreducible k-points) and 7 s (264 irreducible k-points) on 4 vCPUs (AMD EPYC)."]}}], "notes_on_the_results": {"notes": ["The plasma frequency is 3.84 eV in the ab plane and 5.39 along c, with a root mean square of 4.42.", "The resistivity times λ is 19.0 × 10⁻¹⁶ Ω m² in the ab plane and 10.8 along c, with a harmonic mean of 15.2."]}, "run_times": {"this_property": ["Our DFT code, r²SCAN single point with band energies, 3 runs (5 atoms, 576 k-points): from 8 s (bands at 89 k-points) to 12 s (bands at 264 k-points) on 4 vCPUs (AMD EPYC), summing to 31 s.", "BoltzTraP2, band interpolation and Boltzmann transport, 2 runs (5 atoms, 3 bands): 7 s (89 irreducible k-points) and 7 s (264 irreducible k-points) on 4 vCPUs (AMD EPYC).", "Together these used 3.0 vCPU-minutes."]}}